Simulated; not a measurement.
{"formula": "In2Ga2Ge", "space_group": "P4/mbm", "property": "relaxed structure and formation energy", "method": {"name": "r²SCAN", "program": "dft", "known_error": "On alloys and other crystals with few anions or none in our tests, it missed measured formation enthalpies by 0.05 eV per atom and volumes by 1.5% on average. Its competing phases and elements may have used any of our builds. Put on one zero, their energies agreed within 0.13 meV per atom in nine of ten, but about one magnetic run in fifty ended in another state."}, "notes": ["A learned potential took the relaxation's first steps, and DFT finished it. No distortion of lower symmetry was looked for, except any that an order of spins or orbitals brings, so the crystal may be unstable against one.", "The hull is built from a list of measured and predicted phases of these elements, in the same method. Most of those were relaxed by a learned potential and then loosely by DFT, which in a few left the potential's cell as it was.", "The states at the Fermi level are averaged over about 0.1 eV.", "Our list of phases has no other structure of this formula, so none was compared."], "structure": {"cell": {"a": 6.832, "c": 4.803}, "sites": [["In", "4g", 0.18, 0.68, 0], ["Ga", "4h", 0.366, 0.866, 0.5], ["Ge", "2b", 0, 0, 0.5]], "relaxed_in": "r²SCAN", "before_relaxation": {"source": "a calculated one from the Alexandria database", "space_group": "P4/mbm", "cell": {"a": 6.96, "c": 4.776}, "sites": [["In", "4g", 0.1786, 0.6786, 0], ["Ga", "4h", 0.3659, 0.8659, 0.5], ["Ge", "2b", 0, 0, 0.5]]}}, "values": {"formation_energy_eV_per_atom": 0.168, "energy_above_hull_meV_per_atom": 168, "cohesive_energy_eV_per_atom": 2.7, "band_gap_eV": 0.0, "states_at_fermi_level_per_eV_per_atom": 0.37, "unenhanced_sommerfeld_coefficient_mJ_per_K2_per_mol_of_atoms": 0.87, "density_g_per_cm3": 6.54, "volume_Å3_per_atom": 22.42, "magnetic_order": "none", "dimensions_of_bonding": 3, "is_polar": false, "nearest_neighbours_Å": {"Ga–Ga": 2.59, "Ga–Ge": 2.66, "In–Ga": 3.0}, "neighbours": {"In": "6 Ga (2 at 3.00 and 4 at 3.24 Å), 4 Ge at 3.47 Å and 5 In (1 at 3.48 and 4 at 3.55 Å)", "Ga": "1 Ga at 2.59 Å, 2 Ge at 2.66 Å and 6 In (2 at 3.00 and 4 at 3.24 Å)", "Ge": "4 Ga at 2.66 Å and 8 In at 3.47 Å [cuboctahedron]"}, "lowest_mixture_of_other_formulas": [{"formula": "Ga", "share_of_atoms": 0.4}, {"formula": "In", "share_of_atoms": 0.4}, {"formula": "Ge", "share_of_atoms": 0.2}], "energy_above_that_mixture_meV_per_atom": 168}, "notes_on_the_results": {"notes": ["The formation energy is relative to tetragonal In, α-Ga and diamond Ge.", "No moments survive from a start with parallel spins."]}, "run_times": {"relaxation_and_ground_state": ["The learned potential PET-MAD, first guess at the structure, which DFT may not use (10 atoms): 10 s on 4 vCPUs (AMD EPYC).", "r²SCAN single point, 4 runs (10 atoms): from 7 s (48 k-points, spin-polarised) to 28 s (384 k-points) on 4 vCPUs, summing to 69 s.", "r²SCAN relaxation (10 atoms, 160 k-points, 7 steps): 41 s on 4 vCPUs (Intel Xeon).", "r²SCAN relaxation (10 atoms, 384 k-points, 6 steps): 10 s on 16 vCPUs (AMD EPYC).", "r²SCAN single point with band energies (10 atoms, 200 k-points, bands at 118 k-points): 7 s on 16 vCPUs (AMD EPYC).", "Together these used 13 vCPU-minutes."]}}